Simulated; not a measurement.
{"formula": "SrCa4InAl5", "space_group": "P-6m2", "property": "relaxed structure and formation energy", "method": {"name": "r²SCAN", "program": "dft", "known_error": "On alloys and other crystals with few anions or none in our tests, it missed measured formation enthalpies by 0.05 eV per atom and volumes by 1.5% on average. Its competing phases and elements may have used any of our builds. Put on one zero, their energies agreed within 0.13 meV per atom in nine of ten, but about one magnetic run in fifty ended in another state."}, "notes": ["A learned potential took the relaxation's first steps, and DFT finished it. No distortion of lower symmetry was looked for, except any that an order of spins or orbitals brings, so the crystal may be unstable against one.", "The hull is built from a list of measured and predicted phases of these elements, in the same method. Most of those were relaxed by a learned potential and then loosely by DFT, which in a few left the potential's cell as it was.", "The states at the Fermi level are averaged over about 0.1 eV.", "A label such as Ca1 counts that element's sites, in the structure's order.", "The formation energy is relative to fcc Sr (ferromagnetic in r²SCAN, unlike the real metal; the moments lower that metal by about 8 meV per Sr atom), fcc Ca, tetragonal In and fcc Al.", "Our list of phases has no other structure of this formula, so none was compared."], "values": {"formation_energy_eV_per_atom": -0.35, "energy_above_hull_meV_per_atom": 30, "cohesive_energy_eV_per_atom": 3.12, "band_gap_eV": 0.0, "states_at_fermi_level_per_eV_per_atom": 0.49, "unenhanced_sommerfeld_coefficient_mJ_per_K2_per_mol_of_atoms": 1.16, "density_g_per_cm3": 2.85, "volume_Å3_per_atom": 26.38, "magnetic_order": "none", "dimensions_of_bonding": 3, "is_polar": false, "nearest_neighbours_Å": {"Al–Al": 2.69, "Sr–Al": 3.16, "Sr–In": 3.25, "Ca–Al": 3.27}, "neighbours": {"Sr": "2 Al at 3.16 Å, 3 In at 3.25 Å and 6 Ca at 3.85 Å", "Ca1": "9 Al (3 at 3.27 and 6 at 3.34 Å), 1 In at 3.47 Å and 4 Ca (3 at 3.55 and 1 at 3.60 Å)", "Ca2": "6 Al (3 at 3.44 and 3 at 3.59 Å), 4 Ca (3 at 3.55 and 1 at 4.10 Å), 3 Sr at 3.85 Å and 3 In at 3.85 Å", "In": "3 Sr at 3.25 Å and 8 Ca (2 at 3.47 and 6 at 3.85 Å)", "Al1": "3 Al at 2.69 Å, 1 Sr at 3.16 Å and 6 Ca (3 at 3.27 and 3 at 3.44 Å)", "Al2": "6 Al (2 at 2.69, 2 at 2.74 and 2 at 2.89 Å) and 6 Ca (4 at 3.34 and 2 at 3.59 Å) [icosahedron]"}, "lowest_mixture_of_other_formulas": [{"formula": "CaAl2", "space_group": "Fd-3m", "share_of_atoms": 0.682, "formation_energy_eV_per_atom": -0.363, "structure_is_from": "the Materials Project"}, {"formula": "Ca8In3", "space_group": "P-1", "share_of_atoms": 0.188, "formation_energy_eV_per_atom": -0.423, "structure_is_from": "the Materials Project"}, {"formula": "Sr28In11", "space_group": "Imm2", "share_of_atoms": 0.106, "formation_energy_eV_per_atom": -0.388, "structure_is_from": "the Materials Project"}, {"formula": "Sr3In2", "space_group": "C2/c", "share_of_atoms": 0.025, "formation_energy_eV_per_atom": -0.484, "structure_is_by_analogy": true}], "energy_above_that_mixture_meV_per_atom": 30}, "structure": {"cell": {"a": 5.636, "c": 10.547}, "sites": [["Sr", "1a", 0, 0, 0], ["Ca", "2h", "1/3", "2/3", 0.3294], ["Ca", "2i", "2/3", "1/3", 0.1944], ["In", "1c", "1/3", "2/3", 0], ["Al", "2g", 0, 0, 0.2997], ["Al", "3k", 0.8289, 0.1711, 0.5]], "relaxed_in": "r²SCAN", "before_relaxation": {"source": "a calculated one from the Open Quantum Materials Database", "space_group": "P-6m2", "cell": {"a": 5.649, "c": 10.554}, "sites": [["Sr", "1a", 0, 0, 0], ["Ca", "2h", "1/3", "2/3", 0.3308], ["Ca", "2i", "2/3", "1/3", 0.1963], ["In", "1c", "1/3", "2/3", 0], ["Al", "2g", 0, 0, 0.2985], ["Al", "3k", 0.8283, 0.1717, 0.5]]}}, "notes_on_the_results": {"notes": ["No moments survive from a start with parallel spins. The first, coarse run had moments, which died in the relaxation."]}, "run_times": {"relaxation_and_ground_state": ["The learned potential PET-MAD, first guess at the structure, which DFT may not use (11 atoms): 10 s on 4 vCPUs (AMD EPYC).", "r²SCAN single point, 4 runs (11 atoms): from 12 s (196 k-points, light settings) to 24 s (196 k-points, spin-polarised, light settings) on 4 vCPUs (AMD EPYC), summing to 72 s.", "r²SCAN relaxation, 2 runs (11 atoms, 196 k-points, spin-polarised, 4 steps): 19 to 20 s each on 16 vCPUs (AMD EPYC).", "r²SCAN single point with band energies (11 atoms, 196 k-points, bands at 90 k-points): 9 s on 16 vCPUs (AMD EPYC).", "Together these used 18 vCPU-minutes."]}}